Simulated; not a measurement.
{"material": "amorphous SiO₂/largely crystalline HfO₂ with an oxide layer of P, at 10.9×10¹⁴ cations/cm²", "family": "thinner and thicker dipole layers between amorphous silica and largely crystalline hafnia", "design": {"dopant": "P", "codopant": null, "share": 50, "cations": 12}, "added_cations_1e14_per_cm2": {"P": 10.88}, "method": "Learned potentials made this structure. NEP89 quenched the two films, and PET-MAD relaxed them, and then, with every mass set to 25 u, melted the middle of the stack at 5000 K, held it at 3200 K for 4.5 ps, cooled it to 1400 K in 9 ps and then to 100 K, and relaxed it. r²SCAN at 500 eV (PAW, Γ point, dipole correction) then relaxed it for up to 12 steps, towards 0.12 eV/Å. Atoms tagged 0 stayed where the potentials put them, and those tagged 2 moved as one body. The undoped stacks' and crystalline oxides' values were calculated beforehand in the DFT code, with the same PAW files. A threshold shift is the vacuum step of a blank, which is the same stack with a layer of HfO₂, less this stack's. In trials with P alone, at eight cations a cell, no chain of bonds joined the silica to the hafnia in 3 of 16 cells. The shift of such a cell is that of two separate faces with the oxide between them, and not of a bonded gate stack. The blank's layer has as many cations as this one. What HSE06 adds to the blank is taken from a blank with eight. No cell was tested for whether bonds still join the silica to the hafnia.", "check_against_measurements": "At this dose the method failed its check. With La, Al and Y, mean shifts from the blank were 0.37 V off, where predicting no shift gives 0.29, though the three came out in the measured order. From the stack with no layer, which wasn't the check's zero, they were 0.20 V off. The measured values were interpolated or scaled from other doses, and the other elements and quantities are unchecked at this one. No measured shift was compared for P.", "limits": "There is no silicon channel, gate metal or fixed charge, and the layer was put at the interface by hand. The potentials have no explicit long-range electrostatics. PET-MAD's energies favour large dipoles more than r²SCAN's do, so it probably exaggerates differences between layers. The slab's free faces can set its gap. The melt's height is fixed by an assumed volume for each oxide, which the added thickness mostly repeats.", "note": "This is one small glass. Its step scatters from glass to glass by 0.6 to 1.2 V, depending on the layer, so only the mean of many is a prediction. A state's shares are as the DFT code divides it among the atoms, and another division would give other shares.", "zero_of_the_shifts": "The blank only adds HfO₂ to HfO₂, which should shift nothing, yet its vacuum step lies 0.41 ± 0.05 V from that of the stack with no layer, for an unknown cause. So the zero of these shifts is unsure by about that much, and those from the blank were mostly more negative than the measured ones.", "threshold_shift_of_all_cells_V": {"mean": -1.039, "standard_error": 0.156, "cells": 119, "mean_from_the_stack_with_no_layer": -0.634}, "r2SCAN": {"vacuum_step_hafnia_less_silica_eV": 1.086, "slab_gap_eV": 3.214, "highest_filled_state_shares": {"O": 0.95, "Si": 0.0, "Hf": 0.05, "P": 0.0}, "lowest_empty_state_shares": {"O": 0.7, "Si": 0.29, "Hf": 0.0, "P": 0.01}, "threshold_shift_V": -2.155, "largest_force_left_eV_per_angstrom": 0.102, "dopants": {"P": {"effective_coordination_number": 3.78, "oxygen_bond_angstrom": 1.536, "share_of_its_oxygens_on_Si": 0.27, "share_of_its_oxygens_on_Hf": 0.46}}, "Si_O_Si_bridges": 42, "oxygens_on_one_Si": 13, "O_O_bonds": 0}, "HSE06_on_that_structure": {"vacuum_step_hafnia_less_silica_eV": 1.052, "slab_gap_eV": 4.173}, "structure_from_the_learned_potentials": {"cell_angstrom": [10.5, 10.5, 32.0], "elements": "O O Si O Si O Si O O O O Si O Si O O Si O O O O O O Si O O O O Si O O O Si Si Si O O Si O O Si O Si O O Si Si O O Si O Si Si O Si Si O O O O O O O O O O O Si O O Si Si O O Hf Hf O O O Hf Hf O O O O Hf Hf O Hf O Hf Hf O O O O O O O Hf Hf O O O O O O O O O Hf Hf O O O Hf Hf O O Hf O Hf O O O O Hf O Hf Hf O Hf Hf O O O O O Hf O Hf O O O O O O O O O O O O P P O P O P O O P O O P P O P O O O O O O O O P O P O O O P P O O", "tags": "000011001110110101010000001100001000010110110011101011110100011001001010111221221112122122212111212211112111122112121222212221112221122212121221111111111111111111111111111111111111111111", "positions_angstrom": [[2.664, 7.051, 7.361], [5.564, 3.476, 7.832], [6.219, 0.589, 6.862], [2.446, 10.055, 8.772], [3.001, 2.577, 13.549], [5.728, 0.429, 10.179], [6.163, 3.412, 6.332], [1.375, 8.033, 5.328], [5.821, 10.446, 12.903], [6.62, 6.447, 9.855], [9.572, 8.802, 11.628], [8.824, 4.387, 7.15], [0.582, 8.906, 14.102], [2.985, 3.856, 16.336], [7.292, 1.156, 7.974], [0.937, 4.441, 13.013], [5.41, 6.345, 5.838], [4.03, 7.16, 9.679], [6.736, 7.254, 5.529], [8.13, 10.202, 10.024], [0.376, 8.959, 7.579], [8.032, 5.595, 7.83], [9.531, 3.603, 8.39], [0.558, 3.048, 8.412], [3.46, 4.846, 8.41], [6.916, 9.828, 6.128], [2.491, 3.059, 14.983], [3.755, 10.082, 11.928], [0.179, 8.973, 5.981], [4.008, 6.889, 5.144], [3.392, 2.081, 8.432], [5.607, 4.732, 5.514], [1.118, 3.463, 11.488], [7.649, 8.38, 6.32], [3.836, 6.4, 8.288], [9.908, 4.815, 6.009], [5.872, 1.86, 5.865], [9.45, 10.265, 10.964], [5.21, 6.528, 7.437], [0.178, 10.465, 9.923], [8.678, 2.462, 11.715], [7.77, 8.082, 7.93], [5.317, 6.954, 10.633], [9.166, 6.857, 9.857], [9.162, 8.438, 5.682], [3.307, 0.58, 7.81], [7.883, 6.782, 8.885], [9.252, 0.963, 12.031], [9.952, 3.395, 11.448], [0.934, 4.253, 5.904], [1.927, 2.315, 12.357], [4.21, 3.451, 8.696], [7.197, 0.944, 9.601], [1.836, 4.721, 17.005], [1.004, 9.39, 9.014], [5.324, 9.95, 11.398], [0.987, 2.714, 5.282], [4.584, 3.548, 10.339], [1.383, 4.032, 7.433], [1.86, 5.415, 5.27], [4.829, 0.07, 7.558], [1.225, 3.026, 9.874], [7.672, 2.266, 10.431], [2.594, 0.757, 6.355], [7.766, 3.491, 6.35], [7.804, 3.204, 12.901], [0.278, 0.039, 5.475], [2.464, 6.873, 5.741], [5.684, 8.377, 11.262], [0.528, 1.597, 7.664], [10.228, 7.565, 10.83], [1.073, 1.298, 6.134], [4.986, 5.16, 21.275], [7.185, 1.522, 22.098], [3.552, 5.507, 22.746], [2.524, 8.701, 26.435], [1.054, 8.704, 25.042], [0.11, 5.364, 20.767], [9.024, 8.712, 24.834], [2.526, 1.699, 26.435], [3.797, 8.878, 22.723], [9.058, 1.657, 18.3], [5.018, 7.04, 23.111], [1.378, 10.452, 26.856], [10.209, 10.478, 23.137], [2.525, 5.197, 26.433], [10.442, 3.45, 25.319], [7.588, 5.716, 21.467], [7.779, 5.203, 26.419], [3.823, 6.95, 26.805], [5.188, 6.952, 25.329], [9.163, 1.717, 22.614], [3.822, 10.45, 26.81], [7.387, 6.662, 17.393], [4.208, 10.263, 20.986], [0.206, 3.003, 23.128], [9.025, 1.702, 24.837], [2.262, 10.071, 23.077], [1.057, 5.2, 25.036], [5.186, 10.451, 25.332], [6.502, 3.643, 21.679], [1.23, 8.47, 20.862], [9.794, 1.518, 20.678], [8.347, 3.626, 22.516], [3.77, 8.705, 24.849], [5.092, 6.933, 16.965], [10.156, 7.012, 23.167], [2.69, 3.77, 22.796], [9.721, 8.782, 18.161], [6.3, 8.703, 25.036], [5.189, 3.451, 25.329], [2.086, 1.96, 23.009], [5.39, 3.535, 23.22], [6.302, 1.7, 25.043], [0.183, 6.505, 11.976], [10.444, 6.952, 25.318], [3.037, 0.704, 19.601], [9.075, 6.955, 26.787], [6.632, 10.45, 26.854], [7.777, 8.703, 26.421], [9.028, 5.204, 24.834], [6.044, 6.927, 21.18], [1.378, 3.452, 26.856], [9.074, 10.454, 26.798], [3.774, 1.698, 24.849], [5.142, 10.293, 23.289], [6.139, 10.449, 21.52], [6.771, 8.649, 21.802], [7.78, 1.7, 26.425], [10.44, 10.454, 25.322], [3.822, 3.447, 26.805], [1.038, 5.114, 18.88], [9.456, 5.334, 22.263], [6.302, 5.203, 25.035], [6.633, 3.455, 26.85], [1.381, 6.949, 26.85], [2.364, 7.237, 23.023], [9.073, 3.453, 26.79], [0.76, 8.676, 22.76], [3.774, 5.198, 24.849], [6.126, 5.028, 16.689], [1.056, 1.703, 25.04], [6.634, 6.954, 26.849], [2.123, 1.493, 21.167], [3.65, 7.708, 20.855], [0.996, 0.983, 18.838], [7.119, 4.64, 14.859], [6.732, 10.33, 19.557], [3.874, 1.25, 13.841], [3.44, 2.818, 17.63], [6.807, 1.207, 17.547], [9.055, 5.338, 13.458], [2.868, 4.341, 19.557], [6.214, 7.579, 17.76], [3.961, 4.404, 11.492], [4.024, 9.282, 14.442], [8.325, 3.99, 14.196], [4.617, 0.216, 18.162], [0.058, 5.633, 13.237], [1.002, 8.04, 9.952], [4.102, 3.657, 12.831], [10.341, 1.847, 19.281], [0.636, 6.383, 14.462], [2.492, 4.658, 11.195], [6.079, 10.455, 18.211], [4.015, 3.563, 18.93], [9.433, 7.669, 15.8], [7.648, 2.384, 18.298], [1.077, 7.857, 16.491], [6.44, 9.139, 17.367], [7.215, 2.738, 19.695], [4.408, 4.492, 15.894], [9.333, 3.251, 14.941], [2.68, 9.263, 19.055], [4.428, 2.41, 19.854], [5.198, 4.424, 18.483], [2.423, 8.063, 19.933], [10.14, 6.25, 17.868], [0.355, 7.871, 15.087], [2.055, 6.866, 19.116], [4.801, 5.711, 11.633], [0.139, 3.313, 19.1], [10.117, 7.661, 17.324], [4.292, 10.304, 13.453], [5.988, 7.58, 19.27], [7.528, 3.543, 17.342]]}, "structure_after_r2SCAN": {"cell_angstrom": [10.5, 10.5, 32.0], "elements": "O O Si O Si O Si O O O O Si O Si O O Si O O O O O O Si O O O O Si O O O Si Si Si O O Si O O Si O Si O O Si Si O O Si O Si Si O Si Si O O O O O O O O O O O Si O O Si Si O O Hf Hf O O O Hf Hf O O O O Hf Hf O Hf O Hf Hf O O O O O O O Hf Hf O O O O O O O O O Hf Hf O O O Hf Hf O O Hf O Hf O O O O Hf O Hf Hf O Hf Hf O O O O O Hf O Hf O O O O O O O O O O O O P P O P O P O O P O O P P O P O O O O O O O O P O P O O O P P O O", "tags": "000011001110110101010000001100001000010110110011101011110100011001001010111221221112122122212111212211112111122112121222212221112221122212121221111111111111111111111111111111111111111111", "positions_angstrom": [[2.664, 7.051, 7.361], [5.564, 3.476, 7.832], [6.219, 0.589, 6.862], [2.446, 10.055, 8.772], [3.017, 2.528, 13.483], [5.742, 0.433, 10.175], [6.163, 3.412, 6.332], [1.375, 8.033, 5.328], [5.803, 10.39, 12.897], [6.635, 6.428, 9.838], [9.582, 8.796, 11.599], [8.824, 4.387, 7.15], [0.607, 8.933, 13.943], [3.041, 3.888, 16.162], [7.292, 1.156, 7.974], [0.982, 4.454, 12.944], [5.41, 6.345, 5.838], [4.046, 7.15, 9.678], [6.736, 7.254, 5.529], [8.133, 10.191, 10.019], [0.376, 8.959, 7.579], [8.032, 5.595, 7.83], [9.531, 3.603, 8.39], [0.558, 3.048, 8.412], [3.46, 4.846, 8.41], [6.916, 9.828, 6.128], [2.473, 3.036, 14.872], [3.758, 10.038, 11.866], [0.179, 8.973, 5.981], [4.008, 6.889, 5.144], [3.392, 2.081, 8.432], [5.607, 4.732, 5.514], [1.157, 3.474, 11.458], [7.649, 8.38, 6.32], [3.836, 6.4, 8.288], [9.908, 4.815, 6.009], [5.872, 1.86, 5.865], [9.454, 10.265, 10.959], [5.21, 6.528, 7.437], [0.169, 10.481, 9.904], [8.716, 2.478, 11.661], [7.77, 8.082, 7.93], [5.34, 6.939, 10.628], [9.194, 6.858, 9.834], [9.162, 8.438, 5.682], [3.307, 0.58, 7.81], [7.898, 6.782, 8.887], [9.262, 0.974, 12.007], [9.994, 3.394, 11.378], [0.934, 4.253, 5.904], [1.956, 2.296, 12.277], [4.21, 3.451, 8.696], [7.209, 0.938, 9.599], [1.923, 4.812, 16.774], [1.001, 9.409, 9.01], [5.336, 9.933, 11.378], [0.987, 2.714, 5.282], [4.634, 3.547, 10.311], [1.383, 4.032, 7.433], [1.86, 5.415, 5.27], [4.829, 0.07, 7.558], [1.267, 3.044, 9.84], [7.708, 2.268, 10.379], [2.594, 0.757, 6.355], [7.766, 3.491, 6.35], [7.833, 3.261, 12.789], [0.278, 0.039, 5.475], [2.464, 6.873, 5.741], [5.724, 8.37, 11.218], [0.528, 1.597, 7.664], [10.261, 7.576, 10.801], [1.073, 1.298, 6.134], [5.185, 5.083, 20.953], [7.393, 1.446, 21.745], [3.759, 5.407, 22.442], [2.758, 8.618, 26.114], [1.287, 8.62, 24.72], [0.253, 5.283, 20.524], [9.258, 8.629, 24.513], [2.76, 1.616, 26.113], [3.99, 8.804, 22.412], [9.186, 1.643, 17.933], [5.232, 6.962, 22.772], [1.612, 10.369, 26.534], [10.424, 10.418, 22.799], [2.759, 5.114, 26.111], [10.675, 3.367, 24.998], [7.778, 5.64, 21.184], [8.012, 5.119, 26.098], [4.057, 6.866, 26.483], [5.422, 6.868, 25.008], [9.359, 1.643, 22.302], [4.056, 10.367, 26.489], [7.452, 6.645, 17.059], [4.388, 10.225, 20.662], [0.406, 2.921, 22.81], [9.258, 1.618, 24.516], [2.471, 10.0, 22.782], [1.29, 5.116, 24.715], [5.42, 10.368, 25.01], [6.707, 3.573, 21.374], [1.435, 8.454, 20.564], [9.935, 1.521, 20.323], [8.528, 3.539, 22.252], [4.004, 8.622, 24.528], [5.139, 6.93, 16.704], [10.374, 6.936, 22.859], [2.919, 3.658, 22.496], [9.601, 8.738, 18.037], [6.534, 8.619, 24.714], [5.423, 3.367, 25.007], [2.272, 1.861, 22.706], [5.604, 3.463, 22.901], [6.536, 1.616, 24.721], [0.305, 6.512, 11.882], [10.677, 6.868, 24.996], [3.173, 0.644, 19.311], [9.309, 6.871, 26.466], [6.866, 10.366, 26.532], [8.011, 8.619, 26.099], [9.262, 5.12, 24.513], [6.242, 6.855, 20.882], [1.612, 3.368, 26.534], [9.307, 10.371, 26.476], [4.008, 1.615, 24.527], [5.363, 10.198, 22.96], [6.328, 10.377, 21.203], [6.984, 8.586, 21.44], [8.014, 1.617, 26.104], [10.674, 10.371, 25.001], [4.056, 3.363, 26.483], [1.131, 5.116, 18.674], [9.606, 5.257, 22.04], [6.536, 5.119, 24.713], [6.867, 3.371, 26.529], [1.614, 6.865, 26.529], [2.571, 7.149, 22.693], [9.307, 3.37, 26.469], [0.945, 8.608, 22.461], [4.008, 5.114, 24.527], [6.152, 5.01, 16.483], [1.29, 1.619, 24.718], [6.868, 6.87, 26.527], [2.245, 1.402, 20.856], [3.844, 7.666, 20.52], [1.119, 0.952, 18.48], [7.147, 4.748, 14.639], [6.844, 10.308, 19.206], [3.862, 1.191, 13.784], [3.488, 2.837, 17.415], [6.946, 1.161, 17.178], [9.11, 5.414, 13.287], [2.956, 4.318, 19.365], [6.294, 7.568, 17.459], [4.005, 4.385, 11.475], [3.958, 9.213, 14.37], [8.367, 4.089, 14.052], [4.736, 0.237, 17.8], [0.13, 5.669, 13.161], [1.027, 8.057, 9.919], [4.148, 3.593, 12.776], [10.475, 1.827, 18.928], [0.694, 6.431, 14.369], [2.55, 4.661, 11.151], [6.19, 10.44, 17.869], [4.088, 3.544, 18.722], [9.434, 7.713, 15.622], [7.764, 2.34, 17.95], [1.048, 7.974, 16.38], [6.52, 9.114, 17.021], [7.332, 2.676, 19.347], [4.456, 4.472, 15.633], [9.398, 3.378, 14.79], [2.853, 9.212, 18.727], [4.535, 2.372, 19.588], [5.262, 4.407, 18.24], [2.609, 8.026, 19.63], [10.17, 6.242, 17.668], [0.365, 7.944, 14.972], [2.193, 6.833, 18.826], [4.844, 5.692, 11.624], [0.269, 3.291, 18.715], [10.073, 7.663, 17.186], [4.262, 10.246, 13.409], [6.13, 7.565, 18.963], [7.589, 3.512, 17.014]]}, "run_times": ["melt and quench of 2 cells with the learned potential PET-MAD, 64 runs (186 atoms): 3,452 to 8,199 s each on 4 vCPUs (AMD EPYC, Intel Xeon).", "r²SCAN relaxation, 126 runs (186 atoms): 158 to 898 s each on 16 vCPUs (AMD EPYC, Intel Xeon).", "HSE06 single point, 4 runs (186 atoms): 742 to 1,096 s each on 16 vCPUs (AMD EPYC)."]}